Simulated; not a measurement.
{"formula": "As4Se2S3", "space_group": "C2/c", "property": "lattice thermal conductivity", "of": {"temperature_K": 300}, "method": {"name": "harmonic phonons by finite displacements in r²SCAN+rVV10", "program": "Our DFT code for the forces and phonopy 4.13 for the interpolation, with our own scripts for the force constants and sums", "known_error": "In our tests of r²SCAN, 11 of 136 crystals with a measured structure had an imaginary mode, and in 7 crystals whose lowest mode was at 20i to 73i cm⁻¹, VASP's lay within 9 cm⁻¹ of it."}, "notes": ["Wavevectors q are in the reciprocal axes of the conventional cell."], "caution": "Some of these results are doubtful; see the notes after them.", "values": {"conductivity_W_per_m_K": null}, "structure": {"cell": {"a": 9.996, "b": 11.161, "c": 8.758, "beta": 109.2}, "sites": [["As", "8f", 0.1029, 0.0693, 0.1504], ["As", "8f", 0.1064, 0.4435, 0.4834], ["Se", "8f", 0.1782, 0.3725, 0.9019], ["S", "4e", 0, 0.3389, 0.25], ["S", "8f", 0.0788, 0.1266, 0.5742]], "relaxed_in": "r²SCAN+rVV10", "starting_structure": "a calculated one from the Alexandria database"}, "ground_state": {"method": "r²SCAN+rVV10", "program": "our DFT code", "energy_above_hull_meV_per_atom": 93, "magnetic_order": "none"}, "notes_on_the_results": {"notes": ["No conductivity was calculated, since the Boltzmann equation needs every phonon to be real.", "There are imaginary modes at 3 of the 6 wavevectors that were calculated. The lowest calculated mode is 14i cm⁻¹ at the zone-boundary point q = (1, 0, 0). It has 51% of its kinetic energy on As, 38% on Se and 10% on S. Se moves furthest. So the crystal would probably distort at 0 K, unless zero-point motion prevents it. Heat can make such a structure stable, which harmonic phonons can't show.", "The remaining notes are on the crystal's structure and ground state.", "At its size, the gap in r²SCAN+rVV10 is typically 20 to 40% too narrow, by our tests, and can be under half the real one."]}, "run_times": {"this_property": ["Our DFT code, r²SCAN+rVV10 single point, 125 runs: from 24 s (18 atoms, 128 k-points) to 3.9 min (36 atoms, 64 k-points) on 16 vCPUs, summing to 3.2 h.", "Our DFT code, r²SCAN DFPT permittivity and Born charges with their ground state (18 atoms, 45 k-points, further k-points of its own for the field's response): 8 s on one H100 GPU.", "phonopy, phonon spectrum and thermal properties from given force constants (18 atoms): 4 s on 4 vCPUs (AMD EPYC).", "phonopy, phonon density of states from given force constants (18 atoms): 2 s on 4 vCPUs (AMD EPYC).", "Together these used 50 vCPU-hours and 8 s of an H100."]}}